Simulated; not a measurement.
{"formula": "Sr2PdSn8", "space_group": "P4/mmm", "property": "plasma frequency and Fermi velocity", "method": {"name": "r²SCAN", "program": "The DFT code and BoltzTraP2 26.3.1", "known_error": "In our tests on 28 metals, its plasma frequencies missed the measured ones by 13% in the median and were mostly too high, most of all in the magnets Fe and FeSn, at 1.7 and 2.6 times the measured."}, "notes": ["BoltzTraP2 interpolated the bands from 8526 irreducible k-points. The sums over the Fermi surface are at 300 K, without spin–orbit coupling. The plasma frequency is Drude's, unscreened. All electrons are taken to have one mean free path λ, which isn't calculated. Correlations that make electrons heavier are left out.", "The remaining notes are on the crystal's structure and ground state.", "r²SCAN puts grey tin, the reference for Sn, about 0.1 eV per atom too far below white tin, the metal (against the real difference in Mehl et al., arXiv:2010.07168). So a metal's formation energy can be about 0.1 eV too high for each Sn atom, as our fit to measured intermetallics also finds, with a wide scatter. That changes its energy above the hull only where elemental Sn is a competing phase."], "structure": {"cell": {"a": 4.836, "c": 12.653}, "sites": [["Sr", "2g", 0, 0, 0.3089], ["Pd", "1a", 0, 0, 0], ["Sn", "2e", 0, 0.5, 0.5], ["Sn", "2h", 0.5, 0.5, 0.3082], ["Sn", "4i", 0, 0.5, 0.1201]], "relaxed_in": "r²SCAN", "starting_structure": "a calculated one from the Alexandria database"}, "values": {"plasma_frequency_eV": 3.89, "rms_fermi_velocity_1e5_m_per_s": 6.34, "resistivity_times_mean_free_path_1e-16_ohm_m2": 22.8, "lowest_plasma_frequency_eV": 3.82, "highest_plasma_frequency_eV": 4.03, "resistivity_times_mean_free_path_along_best_axis_1e-16_ohm_m2": 21.0, "resistivity_times_mean_free_path_along_worst_axis_1e-16_ohm_m2": 23.7}, "ground_state": {"method": "r²SCAN", "program": "dft", "energy_above_hull_meV_per_atom": 105, "magnetic_order": "none"}, "notes_on_the_results": {"notes": ["The plasma frequency is 3.82 eV in the ab plane and 4.03 along c, with a root mean square of 3.89. On their own k-mesh, these sums have 0.39 states per eV and atom at the Fermi level.", "The resistivity times λ is 23.7 × 10⁻¹⁶ Ω m² in the ab plane and 21.0 along c, with a harmonic mean of 22.8."]}, "run_times": {"this_property": ["r²SCAN single point with band energies (11 atoms, 144 k-points, bands at 40 k-points): 29 s on 4 vCPUs (AMD EPYC).", "r²SCAN single point with band energies, 17 runs (11 atoms, 144 k-points): from 12 s (bands at 84 k-points) to 70 s (bands at 1,705 k-points) on 16 vCPUs (AMD EPYC), summing to 12 min.", "BoltzTraP2, band interpolation and Boltzmann transport, 6 runs (11 atoms, 6 bands): from 6 s (40 irreducible k-points) to 2.0 min (3,150 irreducible k-points) on 4 vCPUs (AMD EPYC), summing to 2.8 min.", "BoltzTraP2, band interpolation and Boltzmann transport (11 atoms, 6 bands, 8,526 irreducible k-points): 6.6 min on 32 vCPUs (AMD EPYC).", "Together these used 6.9 vCPU-hours."]}}